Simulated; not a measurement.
{"formula": "HoFeO3", "space_group": "Pnma", "property": "permittivity and refractive index", "units": {}, "notes": ["The starting structure is a measured one from the Crystallography Open Database, with 20 atoms in the primitive cell.", "Our PAW files hold the 4f electrons of Ho in the core, as those of a trivalent ion, so its 4f moments and levels are left out unless a method treats that shell by name.", "The ground states with a U are in r²SCAN+U (U = 2.5 eV on Fe) and PBE+U (U = 3.5 eV on Fe).", "Each ground state has the lowest of a few collinear magnetic orders, which needn't be the real crystal's.", "A method without structure_from relaxed the crystal itself. Its time sums all of its runs on this crystal, with any search of magnetic orders. A method with structure_from starts from that ground state, whose runs its time leaves out, and so does one with relaxed_again_from, which then relaxes the crystal by its own method. Runs on elements and free atoms, which many crystals share, are mostly left out too. Machines differ, so like runs' times can differ severalfold. K-points are counted before symmetry."], "calculated": {"GGAs": [{"method": "PBE", "program": "dft", "structure_from": "PBE", "calculation": "the dielectric response", "magnetic_order_of_its_ground_state": "antiferromagnetic", "qualified_as": {"refractive index": "of the electrons alone, at long wavelengths", "birefringence": "of the electrons alone, at long wavelengths; in size"}, "caution": "Some of these results are doubtful; see the notes after them.", "values": {"static permittivity": 53.0, "electronic permittivity": 11.8, "refractive index": 3.43, "birefringence": 0.224}, "details": {"static permittivity": "a mean over directions, with 54.3 along a, 57.8 along b and 47 along c of the calculated Pnma cell", "electronic permittivity": "a mean over directions, with 12.5 along a, 11.9 along b and 10.9 along c of the calculated Pnma cell", "refractive index": "a mean over directions, with 3.53 along a, 3.44 along b and 3.31 along c of the calculated Pnma cell"}, "vCPU_hours": 19, "longest_run": "PBE DFPT Γ-point phonons, permittivity and Born charges with their ground state (20 atoms, 180 k-points, 960-point k-mesh for the field's response in a reduced basis, spin-polarised): 71 min on 16 vCPUs (Intel Xeon)", "notes_on_the_results": {"notes": ["In PBE, whose gaps are usually too narrow, the least direct gap is only 0.56 eV, so the index and the figures that follow from it may be too large."]}}, {"method": "PBEsol", "program": "dft", "structure_from": "PBEsol", "calculation": "the dielectric response", "magnetic_order_of_its_ground_state": "antiferromagnetic", "qualified_as": {"refractive index": "of the electrons alone, at long wavelengths", "birefringence": "of the electrons alone, at long wavelengths; in size"}, "caution": "Some of these results are doubtful; see the notes after them.", "values": {"static permittivity": 56.8, "electronic permittivity": 15.7, "refractive index": 3.96, "birefringence": 0.401}, "details": {"static permittivity": "a mean over directions, with 61.5 along a, 61.9 along b and 46.9 along c of the calculated Pnma cell", "electronic permittivity": "a mean over directions, with 16.5 along a, 16.9 along b and 13.8 along c of the calculated Pnma cell", "refractive index": "a mean over directions, with 4.06 along a, 4.11 along b and 3.71 along c of the calculated Pnma cell"}, "vCPU_hours": 12, "longest_run": "PBEsol DFPT Γ-point phonons, permittivity and Born charges with their ground state (20 atoms, 200 k-points, 1,680-point k-mesh for the field's response in a reduced basis, spin-polarised): 22 min on 32 vCPUs (Intel Xeon)", "notes_on_the_results": {"notes": ["The k-mesh may be coarse for the vibrations. It wasn't refined further, since a small error in their forces would change the static permittivity by under 4%.", "In PBEsol, whose gaps are usually too narrow, the least direct gap is only 0.33 eV, so the index and the figures that follow from it may be too large."]}}, {"method": "revPBE", "program": "dft", "structure_from": "revPBE", "calculation": "the dielectric response", "magnetic_order_of_its_ground_state": "antiferromagnetic", "qualified_as": {"refractive index": "of the electrons alone, at long wavelengths", "birefringence": "of the electrons alone, at long wavelengths; in size"}, "caution": "Some of these results are doubtful; see the notes after them.", "values": {"static permittivity": 53.7, "electronic permittivity": 10.4, "refractive index": 3.22, "birefringence": 0.178}, "details": {"static permittivity": "a mean over directions, with 53.3 along a, 59.6 along b and 48.2 along c of the calculated Pnma cell", "electronic permittivity": "a mean over directions, with 11 along a, 10.2 along b and 9.86 along c of the calculated Pnma cell", "refractive index": "a mean over directions, with 3.32 along a, 3.19 along b and 3.14 along c of the calculated Pnma cell"}, "vCPU_hours": 13, "longest_run": "revPBE DFPT Γ-point phonons, permittivity and Born charges with their ground state (20 atoms, 180 k-points, 720-point k-mesh for the field's response in a reduced basis, spin-polarised): 49 min on 16 vCPUs (AMD EPYC)", "notes_on_the_results": {"notes": ["In revPBE, whose gaps are usually too narrow, the least direct gap is only 0.70 eV, so the index and the figures that follow from it may be too large."]}}, {"method": "RPBE", "program": "dft", "structure_from": "RPBE", "calculation": "the dielectric response", "magnetic_order_of_its_ground_state": "antiferromagnetic", "qualified_as": {"refractive index": "of the electrons alone, at long wavelengths", "birefringence": "of the electrons alone, at long wavelengths; in size"}, "caution": "Some of these results are doubtful; see the notes after them.", "values": {"static permittivity": 54.5, "electronic permittivity": 9.99, "refractive index": 3.16, "birefringence": 0.166}, "details": {"static permittivity": "a mean over directions, with 53.5 along a, 61.1 along b and 48.9 along c of the calculated Pnma cell", "electronic permittivity": "a mean over directions, with 10.6 along a, 9.78 along b and 9.57 along c of the calculated Pnma cell", "refractive index": "a mean over directions, with 3.26 along a, 3.13 along b and 3.09 along c of the calculated Pnma cell"}, "vCPU_hours": 9.9, "longest_run": "RPBE DFPT Γ-point phonons, permittivity and Born charges with their ground state (20 atoms, 180 k-points, 720-point k-mesh for the field's response in a reduced basis, spin-polarised): 37 min on 16 vCPUs (AMD EPYC)", "notes_on_the_results": {"notes": ["In RPBE, whose gaps are usually too narrow, the least direct gap is only 0.75 eV, so the index and the figures that follow from it may be too large."]}}], "GGAs with dispersion forces": [{"method": "PBE+D3", "program": "dft", "structure_from": "PBE+D3", "calculation": "the dielectric response", "magnetic_order_of_its_ground_state": "antiferromagnetic", "qualified_as": {"refractive index": "of the electrons alone, at long wavelengths", "birefringence": "of the electrons alone, at long wavelengths; in size"}, "caution": "Some of these results are doubtful; see the notes after them.", "values": {"static permittivity": 49.9, "electronic permittivity": 12.5, "refractive index": 3.54, "birefringence": 0.251}, "details": {"static permittivity": "a mean over directions, with 52 along a, 53.5 along b and 44.1 along c of the calculated Pnma cell", "electronic permittivity": "a mean over directions, with 13.2 along a, 12.8 along b and 11.5 along c of the calculated Pnma cell", "refractive index": "a mean over directions, with 3.64 along a, 3.58 along b and 3.39 along c of the calculated Pnma cell"}, "vCPU_hours": 14, "longest_run": "PBE+D3 DFPT Γ-point phonons, permittivity and Born charges with their ground state (20 atoms, 180 k-points, 1,152-point k-mesh for the field's response in a reduced basis, spin-polarised): 26 min on 32 vCPUs (Intel Xeon)", "notes_on_the_results": {"notes": ["In PBE+D3, whose gaps are usually too narrow, the least direct gap is only 0.52 eV, so the index and the figures that follow from it may be too large."]}}, {"method": "revPBE+D3", "program": "dft", "structure_from": "revPBE+D3", "calculation": "the dielectric response", "magnetic_order_of_its_ground_state": "antiferromagnetic", "qualified_as": {"refractive index": "of the electrons alone, at long wavelengths", "birefringence": "of the electrons alone, at long wavelengths; in size"}, "caution": "Some of these results are doubtful; see the notes after them.", "values": {"static permittivity": 46.2, "electronic permittivity": 11.3, "refractive index": 3.36, "birefringence": 0.215}, "details": {"static permittivity": "a mean over directions, with 47.5 along a, 49.3 along b and 41.8 along c of the calculated Pnma cell", "electronic permittivity": "a mean over directions, with 11.9 along a, 11.4 along b and 10.5 along c of the calculated Pnma cell", "refractive index": "a mean over directions, with 3.46 along a, 3.37 along b and 3.24 along c of the calculated Pnma cell"}, "vCPU_hours": 21, "longest_run": "revPBE+D3 DFPT Γ-point phonons, permittivity and Born charges with their ground state (20 atoms, 180 k-points, 960-point k-mesh for the field's response in a reduced basis, spin-polarised): 79 min on 16 vCPUs (Intel Xeon)", "notes_on_the_results": {"notes": ["In revPBE+D3, whose gaps are usually too narrow, the least direct gap is only 0.62 eV, so the index and the figures that follow from it may be too large."]}}], "meta-GGAs": [{"method": "r²SCAN+D3, with HSE06's ε∞", "program": "dft", "structure_from": "r²SCAN+D3", "calculation": "the dielectric response", "magnetic_order_of_its_ground_state": "antiferromagnetic", "values": {"static permittivity": 27.2}, "details": {"static permittivity": "a mean over directions, with 26.2 along a, 28.1 along b and 27.2 along c of the calculated Pnma cell"}, "vCPU_hours": 19, "longest_run": "HSE06 DFPT permittivity and Born charges with their ground state (20 atoms, 24 k-points, spin-polarised): 9.1 min on 32 vCPUs (Intel Xeon)", "time_is_shared_with": ["HSE06"]}, {"method": "r²SCAN+D4, with HSE06's ε∞", "program": "dft", "structure_from": "r²SCAN+D4", "calculation": "the dielectric response", "magnetic_order_of_its_ground_state": "antiferromagnetic", "values": {"static permittivity": 27.6}, "details": {"static permittivity": "a mean over directions, with 26.5 along a, 28.7 along b and 27.6 along c of the calculated Pnma cell"}, "vCPU_hours": 20, "longest_run": "r²SCAN+D4 finite-difference Γ-point phonons with their ground state (20 atoms, 72 k-points, spin-polarised): 12 min on 16 vCPUs (Intel Xeon)", "time_is_shared_with": ["HSE06"]}, {"method": "r²SCAN+rVV10, with HSE06's ε∞", "program": "dft", "structure_from": "r²SCAN+rVV10", "calculation": "the dielectric response", "magnetic_order_of_its_ground_state": "antiferromagnetic", "values": {"static permittivity": 26.8}, "details": {"static permittivity": "a mean over directions, with 25.8 along a, 27.6 along b and 26.9 along c of the calculated Pnma cell"}, "vCPU_hours": 21, "longest_run": "r²SCAN+rVV10 finite-difference Γ-point phonons with their ground state (20 atoms, 72 k-points, spin-polarised): 16 min on 16 vCPUs (AMD EPYC)", "time_is_shared_with": ["HSE06"]}, {"method": "r²SCAN, with HSE06's ε∞", "program": "dft", "structure_from": "r²SCAN", "calculation": "the dielectric response", "magnetic_order_of_its_ground_state": "antiferromagnetic", "values": {"static permittivity": 28.1}, "details": {"static permittivity": "a mean over directions, with 26.9 along a, 29.3 along b and 28.1 along c of the calculated Pnma cell"}, "vCPU_hours": 17, "longest_run": "HSE06 DFPT permittivity and Born charges with their ground state (20 atoms, 24 k-points, spin-polarised): 8.7 min on 32 vCPUs (Intel Xeon)", "time_is_shared_with": ["HSE06"]}], "functionals with a Hubbard U": [{"method": "PBE+U", "program": "dft", "structure_from": "PBE+U", "calculation": "the dielectric response", "magnetic_order_of_its_ground_state": "antiferromagnetic", "qualified_as": {"refractive index": "of the electrons alone, at long wavelengths", "birefringence": "of the electrons alone, at long wavelengths; in size"}, "values": {"static permittivity": 29.0, "electronic permittivity": 6.26, "refractive index": 2.5, "birefringence": 0.0811}, "details": {"static permittivity": "a mean over directions, with 26.8 along a, 31.6 along b and 28.5 along c of the calculated Pnma cell", "electronic permittivity": "a mean over directions, with 6.48 along a, 6.08 along b and 6.22 along c of the calculated Pnma cell", "refractive index": "a mean over directions, with 2.55 along a, 2.47 along b and 2.49 along c of the calculated Pnma cell"}, "vCPU_hours": 5.8, "longest_run": "PBE+U DFPT Γ-point phonons, permittivity and Born charges with their ground state (20 atoms, 72 k-points, 288-point k-mesh for the field's response in a reduced basis, spin-polarised): 22 min on 16 vCPUs (AMD EPYC)"}, {"method": "PBEsol+U", "program": "dft", "relaxed_again_from": "r²SCAN+U", "calculation": "the dielectric response", "magnetic_order_of_its_ground_state": "antiferromagnetic", "qualified_as": {"static permittivity": "on the crystal relaxed again in that, with a U of 3.5 eV on Fe", "electronic permittivity": "on the crystal relaxed again in that, with a U of 3.5 eV on Fe", "refractive index": "of the electrons alone, at long wavelengths, on the crystal relaxed again in that, with a U of 3.5 eV on Fe", "birefringence": "of the electrons alone, at long wavelengths, on the crystal relaxed again in that, with a U of 3.5 eV on Fe; in size"}, "values": {"static permittivity": 26.7, "electronic permittivity": 6.4, "refractive index": 2.53, "birefringence": 0.0843}, "details": {"static permittivity": "a mean over directions, with 25.2 along a, 28 along b and 26.8 along c of the calculated Pnma cell", "electronic permittivity": "a mean over directions, with 6.65 along a, 6.22 along b and 6.34 along c of the calculated Pnma cell", "refractive index": "a mean over directions, with 2.58 along a, 2.49 along b and 2.52 along c of the calculated Pnma cell"}, "vCPU_hours": 5.6, "longest_run": "PBEsol+U DFPT Γ-point phonons, permittivity and Born charges with their ground state (20 atoms, 72 k-points, 288-point k-mesh for the field's response in a reduced basis, spin-polarised): 19 min on 16 vCPUs (Intel Xeon)"}, {"method": "r²SCAN+U, with HSE06's ε∞", "program": "dft", "structure_from": "r²SCAN+U", "calculation": "the dielectric response", "magnetic_order_of_its_ground_state": "antiferromagnetic", "values": {"static permittivity": 23.5}, "details": {"static permittivity": "a mean over directions, with 21.7 along a, 25 along b and 23.7 along c of the calculated Pnma cell"}, "vCPU_hours": 20, "longest_run": "r²SCAN+U finite-difference Γ-point phonons with their ground state (20 atoms, 72 k-points, spin-polarised): 13 min on 16 vCPUs (Intel Xeon)", "time_is_shared_with": ["HSE06"]}], "hybrid functionals": [{"method": "B3LYP", "program": "dft", "structure_from": "B3LYP", "calculation": "the dielectric response", "magnetic_order_of_its_ground_state": "antiferromagnetic", "qualified_as": {"refractive index": "of the electrons alone, at long wavelengths", "birefringence": "of the electrons alone, at long wavelengths; in size"}, "values": {"static permittivity": 31.2, "electronic permittivity": 5.28, "refractive index": 2.3, "birefringence": 0.062}, "details": {"static permittivity": "a mean over directions, with 28.4 along a, 34.7 along b and 30.3 along c of the calculated Pnma cell", "electronic permittivity": "a mean over directions, with 5.42 along a, 5.14 along b and 5.28 along c of the calculated Pnma cell", "refractive index": "a mean over directions, with 2.33 along a, 2.27 along b and 2.3 along c of the calculated Pnma cell"}, "vCPU_hours": 30, "longest_run": "B3LYP DFPT Γ-point phonons with their ground state (20 atoms, 24 k-points, spin-polarised): 45 min on 32 vCPUs (Intel Xeon)"}, {"method": "HSE06", "program": "dft", "structure_from": "r²SCAN+U", "calculation": "the dielectric response", "magnetic_order_of_its_ground_state": "antiferromagnetic", "qualified_as": {"electronic permittivity": "on the structure from r²SCAN+U", "refractive index": "on the structure from r²SCAN+U, of the electrons alone, at long wavelengths", "birefringence": "on the structure from r²SCAN+U, of the electrons alone, at long wavelengths; in size"}, "values": {"electronic permittivity": 4.97, "refractive index": 2.23, "birefringence": 0.0554}, "details": {"electronic permittivity": "a mean over directions, with 5.09 along a, 4.84 along b and 4.97 along c of the calculated Pnma cell", "refractive index": "a mean over directions, with 2.26 along a, 2.2 along b and 2.23 along c of the calculated Pnma cell"}, "vCPU_hours": 4.8, "longest_run": "HSE06 DFPT permittivity and Born charges with their ground state (20 atoms, 24 k-points, spin-polarised): 8.4 min on 32 vCPUs (Intel Xeon)", "time_is_shared_with": ["r²SCAN+U, with HSE06's ε∞"]}, {"method": "HSE06", "program": "dft", "structure_from": "HSE06", "calculation": "the dielectric response", "magnetic_order_of_its_ground_state": "antiferromagnetic", "qualified_as": {"refractive index": "of the electrons alone, at long wavelengths", "birefringence": "of the electrons alone, at long wavelengths; in size"}, "values": {"static permittivity": 25.7, "electronic permittivity": 4.96, "refractive index": 2.23, "birefringence": 0.0531}, "details": {"static permittivity": "a mean over directions, with 23.4 along a, 27.9 along b and 25.8 along c of the calculated Pnma cell", "electronic permittivity": "a mean over directions, with 5.08 along a, 4.84 along b and 4.97 along c of the calculated Pnma cell", "refractive index": "a mean over directions, with 2.25 along a, 2.2 along b and 2.23 along c of the calculated Pnma cell"}, "vCPU_hours": 35, "longest_run": "HSE06 DFPT Γ-point phonons with their ground state (20 atoms, 24 k-points, spin-polarised): 55 min on 32 vCPUs (Intel Xeon)"}, {"method": "HSE06", "program": "dft", "structure_from": "r²SCAN", "calculation": "the dielectric response", "magnetic_order_of_its_ground_state": "antiferromagnetic", "qualified_as": {"electronic permittivity": "on the structure from r²SCAN", "refractive index": "on the structure from r²SCAN, of the electrons alone, at long wavelengths", "birefringence": "on the structure from r²SCAN, of the electrons alone, at long wavelengths; in size"}, "values": {"electronic permittivity": 4.97, "refractive index": 2.23, "birefringence": 0.0546}, "details": {"electronic permittivity": "a mean over directions, with 5.09 along a, 4.85 along b and 4.96 along c of the calculated Pnma cell", "refractive index": "a mean over directions, with 2.26 along a, 2.2 along b and 2.23 along c of the calculated Pnma cell"}, "vCPU_hours": 5.6, "longest_run": "HSE06 DFPT permittivity and Born charges with their ground state (20 atoms, 24 k-points, spin-polarised): 8.7 min on 32 vCPUs (Intel Xeon)", "time_is_shared_with": ["r²SCAN, with HSE06's ε∞"]}, {"method": "HSE06", "program": "dft", "structure_from": "r²SCAN+rVV10", "calculation": "the dielectric response", "magnetic_order_of_its_ground_state": "antiferromagnetic", "qualified_as": {"electronic permittivity": "on the structure from r²SCAN+rVV10", "refractive index": "on the structure from r²SCAN+rVV10, of the electrons alone, at long wavelengths", "birefringence": "on the structure from r²SCAN+rVV10, of the electrons alone, at long wavelengths; in size"}, "values": {"electronic permittivity": 4.97, "refractive index": 2.23, "birefringence": 0.0548}, "details": {"electronic permittivity": "a mean over directions, with 5.1 along a, 4.86 along b and 4.96 along c of the calculated Pnma cell", "refractive index": "a mean over directions, with 2.26 along a, 2.2 along b and 2.23 along c of the calculated Pnma cell"}, "vCPU_hours": 5.3, "longest_run": "HSE06 DFPT permittivity and Born charges with their ground state (20 atoms, 24 k-points, spin-polarised): 8.7 min on 32 vCPUs (Intel Xeon)", "time_is_shared_with": ["r²SCAN+rVV10, with HSE06's ε∞"]}, {"method": "HSE06", "program": "dft", "structure_from": "r²SCAN+D3", "calculation": "the dielectric response", "magnetic_order_of_its_ground_state": "antiferromagnetic", "qualified_as": {"electronic permittivity": "on the structure from r²SCAN+D3", "refractive index": "on the structure from r²SCAN+D3, of the electrons alone, at long wavelengths", "birefringence": "on the structure from r²SCAN+D3, of the electrons alone, at long wavelengths; in size"}, "values": {"electronic permittivity": 4.97, "refractive index": 2.23, "birefringence": 0.0547}, "details": {"electronic permittivity": "a mean over directions, with 5.1 along a, 4.86 along b and 4.96 along c of the calculated Pnma cell", "refractive index": "a mean over directions, with 2.26 along a, 2.2 along b and 2.23 along c of the calculated Pnma cell"}, "vCPU_hours": 6.0, "longest_run": "HSE06 DFPT permittivity and Born charges with their ground state (20 atoms, 24 k-points, spin-polarised): 9.1 min on 32 vCPUs (Intel Xeon)", "time_is_shared_with": ["r²SCAN+D3, with HSE06's ε∞"]}, {"method": "HSE06", "program": "dft", "structure_from": "r²SCAN+D4", "calculation": "the dielectric response", "magnetic_order_of_its_ground_state": "antiferromagnetic", "qualified_as": {"electronic permittivity": "on the structure from r²SCAN+D4", "refractive index": "on the structure from r²SCAN+D4, of the electrons alone, at long wavelengths", "birefringence": "on the structure from r²SCAN+D4, of the electrons alone, at long wavelengths; in size"}, "values": {"electronic permittivity": 4.97, "refractive index": 2.23, "birefringence": 0.0548}, "details": {"electronic permittivity": "a mean over directions, with 5.1 along a, 4.85 along b and 4.96 along c of the calculated Pnma cell", "refractive index": "a mean over directions, with 2.26 along a, 2.2 along b and 2.23 along c of the calculated Pnma cell"}, "vCPU_hours": 6.6, "longest_run": "HSE06 DFPT permittivity and Born charges with their ground state (20 atoms, 24 k-points, spin-polarised): 11 min on 32 vCPUs (Intel Xeon)", "time_is_shared_with": ["r²SCAN+D4, with HSE06's ε∞"]}, {"method": "HSE06+D3", "program": "dft", "structure_from": "HSE06+D3", "calculation": "the dielectric response", "magnetic_order_of_its_ground_state": "antiferromagnetic", "qualified_as": {"refractive index": "of the electrons alone, at long wavelengths", "birefringence": "of the electrons alone, at long wavelengths; in size"}, "values": {"static permittivity": 23.6, "electronic permittivity": 4.97, "refractive index": 2.23, "birefringence": 0.0535}, "details": {"static permittivity": "a mean over directions, with 21.8 along a, 25 along b and 23.9 along c of the calculated Pnma cell", "electronic permittivity": "a mean over directions, with 5.09 along a, 4.86 along b and 4.97 along c of the calculated Pnma cell", "refractive index": "a mean over directions, with 2.26 along a, 2.2 along b and 2.23 along c of the calculated Pnma cell"}, "vCPU_hours": 34, "longest_run": "HSE06+D3 DFPT Γ-point phonons with their ground state (20 atoms, 24 k-points, spin-polarised): 55 min on 32 vCPUs (Intel Xeon)"}, {"method": "HSEsol", "program": "dft", "structure_from": "HSEsol", "calculation": "the dielectric response", "magnetic_order_of_its_ground_state": "antiferromagnetic", "qualified_as": {"refractive index": "of the electrons alone, at long wavelengths", "birefringence": "of the electrons alone, at long wavelengths; in size"}, "values": {"static permittivity": 24.2, "electronic permittivity": 5.04, "refractive index": 2.25, "birefringence": 0.0546}, "details": {"static permittivity": "a mean over directions, with 22.3 along a, 25.7 along b and 24.5 along c of the calculated Pnma cell", "electronic permittivity": "a mean over directions, with 5.17 along a, 4.92 along b and 5.04 along c of the calculated Pnma cell", "refractive index": "a mean over directions, with 2.27 along a, 2.22 along b and 2.25 along c of the calculated Pnma cell"}, "vCPU_hours": 24, "longest_run": "HSEsol DFPT Γ-point phonons with their ground state (20 atoms, 24 k-points, spin-polarised): 36 min on 32 vCPUs (Intel Xeon)"}, {"method": "PBE0", "program": "dft", "structure_from": "PBE0", "calculation": "the dielectric response", "magnetic_order_of_its_ground_state": "antiferromagnetic", "qualified_as": {"refractive index": "of the electrons alone, at long wavelengths", "birefringence": "of the electrons alone, at long wavelengths; in size"}, "values": {"static permittivity": 25.6, "electronic permittivity": 4.93, "refractive index": 2.22, "birefringence": 0.0522}, "details": {"static permittivity": "a mean over directions, with 23.4 along a, 27.8 along b and 25.8 along c of the calculated Pnma cell", "electronic permittivity": "a mean over directions, with 5.04 along a, 4.81 along b and 4.94 along c of the calculated Pnma cell", "refractive index": "a mean over directions, with 2.25 along a, 2.19 along b and 2.22 along c of the calculated Pnma cell"}, "vCPU_hours": 31, "longest_run": "PBE0 DFPT Γ-point phonons with their ground state (20 atoms, 24 k-points, spin-polarised): 49 min on 32 vCPUs (Intel Xeon)"}]}, "without_a_value": [{"methods": ["the dielectric response, on r²SCANh"], "why": "It ran, and gave no value of this that we count. Its report says: A magnet's response isn't set up here in r²SCANh."}, {"methods": ["the dielectric response, on r²SCAN0"], "why": "It ran, and gave no value of this that we count. Its report says: A magnet's response isn't set up here in r²SCAN0."}, {"methods": ["the dielectric response, on LDA"], "why": "Our set-up doesn't run it: A permittivity needs an insulator, and this crystal has no gap, or almost none. That goes by its ground state in LDA, and not by the real crystal."}, {"methods": ["the dielectric response, on BLYP"], "why": "It ran, and gave no value of this that we count. Its report says: Permittivity: no result. This cell's response would need more memory than we allow."}]}